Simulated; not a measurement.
{"formula": "AgCu2PS4", "space_group": "Pmn2_1", "property": "point defect", "of": {"defect": "Sr on Ag's site"}, "method": {"name": "HSE06 supercell at one k-point, with the atoms held where r²SCAN left them after a search in PBEsol, and corrected for its size", "program": "VASP 6.6.1, with our DFT code for the band gap and the permittivities, and pydefect 0.10.1 for the correction", "known_error": "Twenty donors' levels were 0.13 eV from measured ones on average, but the eight deeper than 0.1 eV were 0.3 off and the worst 1.2."}, "notes": ["Charges from +1 to −1 were calculated, in a supercell of 64 atoms whose images lie 11.6 Å apart. There, at one mean-value k-point, away from Γ, VASP relaxed nine defect structures with PBEsol, and then, with r²SCAN, the best at each charge that the defect held. A relaxation stops, often at its first step in the second functional, once it is predicted to gain under 4 meV more in the first or 8 meV in the second, and that gain is counted. One that runs out of steps may have up to 50 meV left. The size correction (after Kumagai and Oba) uses a static permittivity of 9.3 to 9.8 by axis.", "Only the nearest neighbours are listed, so longer bonds may be left out.", "The remaining notes are on the crystal's structure and ground state.", "r²SCAN puts Cu's and Ag's filled d levels too high, so such a compound's gap is typically 0.6 to 1.1 eV too narrow, and can close."], "caution": "Some of these results are doubtful; see the notes after them.", "structure": {"cell": {"a": 7.634, "b": 6.267, "c": 6.176}, "sites": [["Ag", "2a", 0, 0.1481, 0], ["Cu", "4b", 0.2486, 0.3189, 0.501], ["P", "2a", 0, 0.813, 0.5087], ["S", "2a", 0, 0.1344, 0.5936], ["S", "2a", 0, 0.7789, 0.1741], ["S", "4b", 0.2204, 0.6624, 0.6334]], "relaxed_in": "r²SCAN", "starting_structure": "a calculated one from the Materials Project"}, "values": {"host_band_gap_eV": 2.42, "stable_charges": [1, 0, -1], "transition_levels": [{"charges": "+1/0", "above_valence_band_eV": 2.12, "below_conduction_band_eV": 0.31}, {"charges": "0/-1", "above_valence_band_eV": 2.2, "below_conduction_band_eV": 0.22}]}, "ground_state": {"method": "r²SCAN", "program": "our DFT code", "energy_above_hull_meV_per_atom": 0, "magnetic_order": "none"}, "notes_on_the_results": {"notes": ["VASP then ran HSE06 on four of the defect's structures and on the perfect cell, with the atoms held. Those are the states that were stable in r²SCAN or might become so, and the hybrid hasn't tested any other charge. The valence-band top is the perfect cell's highest level, moved by r²SCAN's step from its k-point to the true top, and the gap of 2.4 eV is HSE06's by our DFT code.", "As the Fermi level rises through the gap, the defect's charge goes from +1 to 0, then −1. (+1/0) lies 2.12 eV above the valence-band top and 0.31 eV below the conduction-band bottom. (0/−1) lies 2.20 eV above the valence-band top and 0.22 eV below the conduction-band bottom.", "Counting from the valence-band top, the study from r²SCAN's energies, in the same gap, has (+1/0) at 1.83 eV; (0/−1) unsettled at 2.27 eV. That study's energy at a charge of 0 isn't plain r²SCAN's, whose self-interaction tends to spread a carrier. The trapped electron's energy is taken from its orbital, as calculated in the same structure without that carrier. Not all of that study's levels are settled.", "At a charge of +1, it has 5 S at 2.82 to 3.27 Å, where Ag had 4 S at 2.51 to 2.58 Å, and lies 0.4 Å off the site. At a charge of 0, with one unpaired electron and 58% of the atoms' spin on one S and one P, it has 5 S at 2.83 to 3.00 Å, where Ag had 4 S at 2.51 to 2.58 Å, and lies 0.5 Å off the site. At a charge of −1, it has 5 S at 2.80 to 3.05 Å, where Ag had 4 S at 2.51 to 2.58 Å, and lies 0.4 Å off the site.", "With self-interaction taken out, the study in r²SCAN traps an electron 0.59 eV from the conduction-band bottom, at a charge of 0. Methods can differ by half an eV or more on such a carrier, even on one structure.", "The charge 0 is stable by only 0.04 eV, which is within this method's error, so it may not be stable at all. HSE06 often makes so wide a gap too narrow, by a few tenths of an eV or, in the widest, by over 2 eV, so levels may lie further from one edge or both than is given, and one just inside the true gap may be missed."]}, "run_times": {"this_property": ["Our DFT code, r²SCAN single point (16 atoms, 36 k-points): 14 s on 4 vCPUs (AMD EPYC).", "Our DFT code, HSE06 single point with band energies (16 atoms, 36 k-points, bands at 4 k-points): 96 s on 16 vCPUs (AMD EPYC).", "Our DFT code, r²SCAN single point with band energies (16 atoms, 64 k-points, bands at 4 k-points): 18 s on 4 vCPUs (AMD EPYC).", "Our DFT code, r²SCAN DFPT Γ-point phonons, permittivity and Born charges with their ground state (16 atoms, 54 k-points, 54-point k-mesh for the density and further k-points of its own for the field's response): 81 s on 16 vCPUs (AMD EPYC).", "pydefect, finite-size charge corrections, 18 runs: 2 to 3 s each on 4 vCPUs, summing to 38 s.", "Its runs, timed or not, include those on the perfect crystal, and the semilocal search for the defect's structures."]}}